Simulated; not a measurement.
{"formula": "AlAsO4", "space_group": "Cmcm", "property": "band gap", "method": {"name": "HSE06, without phonons or spin–orbit coupling, but for the values that name the coupling", "program": "dft", "known_error": "In our tests on crystals other than halides to which it gave 4 to 6 eV, HSE06 missed 14 measured band gaps by 0.4 eV on average, nearly always too narrow, and 28 edges of absorption by as much, either way."}, "caution": "The crystal's structure or ground state is in some doubt; see the notes after the results.", "values": {"band_gap_eV": 5.09, "gap_type": "direct", "valence_top_at": "Γ", "conduction_bottom_at": "Γ", "least_direct_gap_eV": 5.09, "band_gap_with_spin_orbit_eV": 5.09}, "structure": {"cell": {"a": 5.304, "b": 7.875, "c": 6.011}, "sites": [["Al", "4a", 0, 0, 0], ["As", "4c", 0, 0.3466, 0.25], ["O", "8f", 0, 0.2307, 0.0207], ["O", "8g", 0.2407, 0.9792, 0.25]], "relaxed_in": "r²SCAN", "starting_structure": "a calculated one from the Alexandria database"}, "ground_state": {"method": "r²SCAN", "program": "dft", "energy_above_hull_meV_per_atom": 34, "band_gap_eV": 3.85, "magnetic_order": "none"}, "notes_on_the_results": {"notes": ["Spin–orbit coupling doesn't change the gap in r²SCAN on this structure, and so is taken not to change HSE06's.", "The remaining notes are on the crystal's structure and ground state.", "The crystal lies 34 meV per atom above another structure of this formula, a measured one (COD 9008401) in space group P3_221."]}, "run_times": {"this_property": ["HSE06 single point with band energies (12 atoms, 48 k-points, bands at 2 k-points): 10 s on 16 vCPUs (Intel Xeon).", "r²SCAN+SOC single point with band energies (12 atoms, 72 k-points, with a search for the band edges over many further k-points): 8 s on 16 vCPUs (AMD EPYC).", "Together these used 4.8 vCPU-minutes.", "Of these, the runs added for a study of the band edges with spin–orbit coupling (methods run: r²SCAN+SOC) used 2.1 vCPU-minutes.", "A calculation may also rest on runs that weren't added for it."]}}